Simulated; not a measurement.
{"material": "amorphous SiO₂/largely crystalline HfO₂ with an oxide layer of 50% Ac and 50% Zr", "family": "dipole layers between amorphous silica and largely crystalline hafnia", "design": {"dopant": "Zr", "codopant": "Ac", "share": 50}, "added_cations_1e14_per_cm2": {"Ac": 3.63, "Zr": 3.63}, "method": "Learned potentials made this structure. NEP89 quenched the two films, and PET-MAD relaxed them, and then, with every mass set to 25 u, melted the middle of the stack at 5000 K, held it at 3200 K for 4.5 ps, cooled it to 1400 K in 9 ps and then to 100 K, and relaxed it. r²SCAN at 500 eV (PAW, Γ point, dipole correction) then relaxed it for up to 12 steps, towards 0.12 eV/Å. Atoms tagged 0 stayed where the potentials put them, and those tagged 2 moved as one body. The undoped stacks' and crystalline oxides' values were calculated beforehand in the DFT code, with the same PAW files. A threshold shift is the vacuum step of a blank, which is the same stack with a layer of HfO₂, less this stack's.", "check_against_measurements": "This method missed its check: for six elements, differences between mean shifts were 0.32 V off, where 0.25 was allowed and predicting no change gives 0.44. That supports a large change's direction, and not its size. The other quantities are unchecked. No measured shift was compared for Ac. No measured shift was compared for Zr.", "limits": "There is no silicon channel, gate metal or fixed charge, and the layer was put at the interface by hand. The potentials have no explicit long-range electrostatics. PET-MAD's energies favour large dipoles more than r²SCAN's do, so it probably exaggerates differences between layers. The slab's free faces can set its gap. The melt's height is fixed by an assumed volume for each oxide, which the added thickness mostly repeats.", "note": "This is one small glass. Its step scatters from glass to glass by 0.6 to 1.2 V, depending on the layer, so only the mean of many is a prediction. A state's shares are as the DFT code divides it among the atoms, and another division would give other shares.", "zero_of_the_shifts": "The blank only adds HfO₂ to HfO₂, which should shift nothing, yet its vacuum step lies 0.26 ± 0.05 V from that of the stack with no layer, for an unknown cause. So the zero of these shifts is unsure by about that much, and those from the blank were mostly more negative than the measured ones.", "threshold_shift_of_all_cells_V": {"mean": -0.488, "standard_error": 0.071, "cells": 126, "mean_from_the_stack_with_no_layer": -0.225}, "r2SCAN": {"vacuum_step_hafnia_less_silica_eV": -0.997, "slab_gap_eV": 4.455, "highest_filled_state_shares": {"O": 0.95, "Si": 0.0, "Hf": 0.04, "Ac": 0.01, "Zr": 0.0}, "lowest_empty_state_shares": {"O": 0.48, "Si": 0.01, "Hf": 0.41, "Ac": 0.05, "Zr": 0.06}, "threshold_shift_V": -0.355, "largest_force_left_eV_per_angstrom": 0.057, "dopants": {"Ac": {"effective_coordination_number": 5.58, "oxygen_bond_angstrom": 2.538, "share_of_its_oxygens_on_Si": 0.37, "share_of_its_oxygens_on_Hf": 0.68}, "Zr": {"effective_coordination_number": 5.01, "oxygen_bond_angstrom": 2.06, "share_of_its_oxygens_on_Si": 0.33, "share_of_its_oxygens_on_Hf": 0.56}}, "Si_O_Si_bridges": 42, "oxygens_on_one_Si": 12, "O_O_bonds": 0}, "structure_from_the_learned_potentials": {"cell_angstrom": [10.5, 10.5, 29.0], "elements": "O O O O Si O O Si O Si O Si O O O O O Si Si O O Si Si Si O Si O O O Si O O O Si Si O O O Si O Si O O Si O Si O O Si O O O O O Si O O O O O O Si O Si Si O O O Si O O Si O O Hf O O O O O Hf O Hf Hf O O O Hf Hf O Hf Hf O O Hf Hf O O O O O O O O O Hf O O Hf Hf O O O O O O O Hf O O O Hf Hf Hf O Hf Hf O O O Hf O O O Hf O O O Hf O Hf O Hf O Ac Ac Zr O O Zr O Ac O O O Zr Ac Zr O O O O O O O O", "tags": "1110101011001110101010100111111101010000011100000000000110011100111100011122121222121121222221111111221212212122121121211121112222122112211121221111111111111111111111", "positions_angstrom": [[2.716, 4.604, 14.043], [8.095, 8.53, 9.405], [1.784, 6.872, 9.607], [5.884, 2.443, 5.337], [3.111, 6.007, 10.062], [0.564, 1.267, 5.252], [10.265, 2.406, 11.915], [8.22, 1.629, 8.137], [8.679, 6.087, 9.401], [3.21, 5.917, 13.174], [4.979, 0.571, 7.102], [3.121, 4.092, 7.52], [6.877, 1.152, 12.032], [0.362, 9.054, 9.43], [1.066, 0.208, 12.18], [8.508, 2.124, 5.098], [9.376, 10.404, 10.944], [9.2, 8.319, 5.714], [1.643, 8.301, 8.82], [8.0, 7.351, 5.108], [5.297, 0.552, 9.759], [5.835, 0.018, 8.356], [9.436, 8.973, 10.187], [1.862, 1.843, 8.614], [3.276, 1.653, 5.468], [4.381, 8.054, 8.765], [8.131, 2.036, 9.716], [3.262, 4.844, 8.959], [2.366, 7.274, 13.568], [8.827, 7.654, 15.551], [7.86, 3.516, 11.873], [1.122, 9.895, 15.081], [7.012, 6.582, 7.385], [8.782, 6.24, 11.048], [3.934, 6.487, 6.007], [3.09, 9.02, 9.058], [9.583, 1.3, 7.334], [5.411, 6.386, 5.313], [4.66, 1.943, 6.287], [0.157, 7.94, 5.065], [6.974, 6.236, 5.784], [0.684, 1.495, 9.685], [3.164, 2.03, 9.585], [9.357, 3.672, 12.458], [1.915, 0.639, 7.523], [9.534, 1.0, 5.73], [1.792, 3.168, 7.652], [2.84, 7.321, 5.148], [8.152, 7.243, 8.346], [7.395, 0.229, 7.949], [2.162, 9.77, 5.262], [4.149, 7.168, 7.448], [7.429, 4.682, 5.466], [3.195, 5.057, 6.232], [1.643, 8.293, 5.645], [4.094, 1.368, 12.017], [4.424, 6.99, 9.991], [9.048, 9.944, 5.463], [7.467, 2.858, 7.379], [7.358, 6.417, 11.74], [5.654, 2.919, 10.503], [7.125, 2.365, 11.006], [4.41, 3.12, 7.376], [1.981, 0.748, 5.877], [4.478, 1.765, 10.488], [9.759, 5.141, 11.788], [5.684, 8.913, 8.471], [2.973, 5.528, 11.594], [7.337, 3.072, 5.771], [9.196, 7.953, 7.317], [1.437, 8.235, 7.242], [0.117, 1.009, 11.13], [1.913, 6.93, 19.124], [7.602, 3.233, 20.263], [2.289, 0.54, 23.507], [0.537, 6.938, 23.931], [9.756, 6.084, 18.683], [2.292, 9.787, 21.923], [0.461, 8.758, 20.376], [5.79, 9.794, 21.919], [9.288, 0.541, 23.505], [5.79, 7.267, 22.12], [9.3, 9.921, 19.827], [5.789, 0.544, 23.504], [7.447, 0.509, 19.803], [5.9, 8.956, 12.321], [5.789, 2.017, 22.114], [10.452, 10.165, 16.843], [7.54, 8.381, 22.403], [7.54, 4.498, 23.876], [5.789, 5.793, 23.508], [0.541, 3.126, 22.405], [4.04, 4.498, 23.88], [1.764, 9.168, 17.578], [9.301, 4.458, 19.777], [3.035, 4.525, 16.058], [5.896, 0.819, 17.606], [0.469, 4.649, 16.391], [9.276, 3.177, 18.239], [7.865, 6.932, 16.589], [0.539, 4.496, 23.876], [9.29, 7.262, 22.11], [4.155, 8.495, 20.279], [7.542, 6.941, 23.93], [0.337, 1.644, 16.176], [7.54, 3.13, 22.402], [2.289, 7.259, 22.117], [0.638, 3.671, 20.244], [4.038, 8.379, 22.407], [7.555, 2.028, 18.452], [7.54, 9.748, 23.878], [0.538, 9.746, 23.874], [4.955, 4.481, 15.942], [2.289, 2.009, 22.115], [3.691, 0.137, 19.162], [3.894, 3.396, 20.28], [4.037, 6.939, 23.935], [5.746, 4.461, 19.831], [9.29, 2.012, 22.115], [7.644, 8.491, 20.255], [4.45, 5.892, 19.639], [2.667, 5.216, 19.933], [4.039, 3.13, 22.405], [6.919, 10.051, 16.339], [7.38, 5.651, 19.499], [2.287, 8.969, 19.545], [2.289, 5.79, 23.508], [5.789, 4.545, 21.921], [4.039, 1.689, 23.931], [4.041, 9.748, 23.88], [5.585, 9.875, 19.587], [7.538, 1.691, 23.928], [9.287, 9.79, 21.92], [3.305, 2.429, 16.256], [7.903, 7.336, 18.575], [9.29, 4.539, 21.919], [0.539, 1.688, 23.934], [6.314, 8.789, 17.991], [0.849, 6.373, 17.374], [9.38, 8.745, 18.186], [9.289, 5.792, 23.502], [8.812, 9.319, 15.598], [0.54, 8.376, 22.402], [2.292, 4.538, 21.924], [3.447, 8.62, 15.663], [0.388, 8.478, 13.323], [5.49, 0.204, 13.156], [2.369, 4.446, 18.115], [4.751, 6.331, 13.524], [6.443, 7.381, 13.264], [5.821, 3.203, 18.28], [2.226, 2.035, 18.72], [3.7, 10.44, 14.186], [5.984, 8.763, 15.013], [8.485, 7.335, 14.008], [9.581, 3.212, 16.086], [2.036, 1.518, 14.03], [5.542, 2.61, 16.28], [6.16, 0.982, 14.999], [10.424, 7.399, 15.847], [9.621, 7.706, 11.258], [8.534, 0.602, 17.279], [7.555, 2.947, 16.342], [9.536, 3.586, 14.06], [2.626, 6.489, 16.37], [0.27, 0.489, 18.867]]}, "structure_after_r2SCAN": {"cell_angstrom": [10.5, 10.5, 29.0], "elements": "O O O O Si O O Si O Si O Si O O O O O Si Si O O Si Si Si O Si O O O Si O O O Si Si O O O Si O Si O O Si O Si O O Si O O O O O Si O O O O O O Si O Si Si O O O Si O O Si O O Hf O O O O O Hf O Hf Hf O O O Hf Hf O Hf Hf O O Hf Hf O O O O O O O O O Hf O O Hf Hf O O O O O O O Hf O O O Hf Hf Hf O Hf Hf O O O Hf O O O Hf O O O Hf O Hf O Hf O Ac Ac Zr O O Zr O Ac O O O Zr Ac Zr O O O O O O O O", "tags": "1110101011001110101010100111111101010000011100000000000110011100111100011122121222121121222221111111221212212122121121211121112222122112211121221111111111111111111111", "positions_angstrom": [[2.848, 4.617, 13.943], [8.081, 8.532, 9.391], [1.793, 6.894, 9.604], [5.884, 2.443, 5.337], [3.123, 6.018, 10.03], [0.564, 1.267, 5.252], [10.244, 2.415, 11.829], [8.22, 1.629, 8.137], [8.745, 6.077, 9.324], [3.269, 5.948, 13.079], [4.979, 0.571, 7.102], [3.121, 4.092, 7.52], [6.968, 1.177, 11.936], [0.361, 9.087, 9.388], [1.162, 0.278, 12.043], [8.508, 2.124, 5.098], [9.394, 10.398, 10.933], [9.2, 8.319, 5.714], [1.65, 8.32, 8.814], [8.0, 7.351, 5.108], [5.291, 0.572, 9.738], [5.835, 0.018, 8.356], [9.435, 8.982, 10.146], [1.862, 1.843, 8.614], [3.276, 1.653, 5.468], [4.383, 8.066, 8.758], [8.182, 2.076, 9.693], [3.267, 4.856, 8.935], [2.403, 7.287, 13.43], [8.971, 7.676, 15.35], [7.874, 3.574, 11.844], [1.304, 9.959, 14.914], [7.012, 6.582, 7.385], [8.839, 6.237, 10.964], [3.934, 6.487, 6.007], [3.096, 9.038, 9.047], [9.583, 1.3, 7.334], [5.411, 6.386, 5.313], [4.66, 1.943, 6.287], [0.157, 7.94, 5.065], [6.974, 6.236, 5.784], [0.64, 1.518, 9.614], [3.151, 2.04, 9.6], [9.402, 3.717, 12.356], [1.915, 0.639, 7.523], [9.534, 1.0, 5.73], [1.792, 3.168, 7.652], [2.84, 7.321, 5.148], [8.152, 7.243, 8.346], [7.395, 0.229, 7.949], [2.162, 9.77, 5.262], [4.149, 7.168, 7.448], [7.429, 4.682, 5.466], [3.195, 5.057, 6.232], [1.643, 8.293, 5.645], [4.2, 1.444, 11.993], [4.43, 7.002, 9.976], [9.048, 9.944, 5.463], [7.467, 2.858, 7.379], [7.394, 6.381, 11.611], [5.695, 2.959, 10.421], [7.161, 2.424, 10.957], [4.41, 3.12, 7.376], [1.981, 0.748, 5.877], [4.515, 1.812, 10.455], [9.837, 5.137, 11.64], [5.686, 8.917, 8.458], [3.012, 5.471, 11.53], [7.337, 3.072, 5.771], [9.196, 7.953, 7.317], [1.437, 8.235, 7.242], [0.121, 1.028, 11.069], [2.195, 6.99, 18.918], [7.917, 3.337, 20.062], [2.624, 0.684, 23.299], [0.871, 7.082, 23.723], [10.017, 6.219, 18.511], [2.627, 9.93, 21.714], [0.801, 8.903, 20.158], [6.125, 9.938, 21.711], [9.623, 0.685, 23.297], [6.124, 7.411, 21.912], [9.598, 10.009, 19.632], [6.124, 0.687, 23.295], [7.772, 0.601, 19.556], [5.996, 8.961, 12.095], [6.124, 2.161, 21.905], [10.662, 10.267, 16.621], [7.875, 8.524, 22.195], [7.875, 4.642, 23.668], [6.124, 5.937, 23.3], [0.876, 3.27, 22.197], [4.375, 4.641, 23.671], [1.98, 9.265, 17.406], [9.596, 4.568, 19.572], [3.297, 4.573, 15.924], [6.177, 0.92, 17.446], [0.7, 4.732, 16.245], [9.554, 3.294, 18.042], [8.023, 6.987, 16.422], [0.874, 4.64, 23.668], [9.625, 7.406, 21.902], [4.507, 8.581, 20.071], [7.877, 7.084, 23.722], [0.634, 1.754, 15.984], [7.875, 3.274, 22.194], [2.624, 7.403, 21.908], [0.955, 3.798, 20.04], [4.373, 8.522, 22.198], [7.846, 2.14, 18.242], [7.874, 9.892, 23.67], [0.873, 9.89, 23.665], [5.211, 4.563, 15.733], [2.624, 2.153, 21.907], [3.962, 0.183, 18.922], [4.227, 3.51, 20.094], [4.372, 7.083, 23.727], [6.044, 4.573, 19.62], [9.625, 2.156, 21.907], [7.95, 8.598, 20.062], [4.746, 5.972, 19.324], [2.97, 5.28, 19.7], [4.374, 3.273, 22.196], [7.159, 10.16, 16.134], [7.685, 5.759, 19.337], [2.62, 8.986, 19.328], [2.624, 5.933, 23.3], [6.124, 4.689, 21.713], [4.373, 1.833, 23.723], [4.375, 9.891, 23.672], [5.882, 9.996, 19.355], [7.873, 1.834, 23.72], [9.622, 9.934, 21.712], [3.585, 2.503, 16.098], [8.158, 7.439, 18.386], [9.625, 4.683, 21.71], [0.874, 1.831, 23.726], [6.591, 8.892, 17.787], [1.049, 6.474, 17.149], [9.616, 8.861, 17.964], [9.624, 5.936, 23.294], [9.008, 9.345, 15.378], [0.875, 8.519, 22.194], [2.626, 4.682, 21.715], [3.597, 8.642, 15.449], [0.461, 8.579, 13.17], [5.647, 0.164, 13.077], [2.658, 4.467, 17.931], [4.797, 6.431, 13.413], [6.528, 7.422, 13.106], [6.13, 3.312, 18.086], [2.447, 2.074, 18.483], [3.884, 10.489, 14.057], [6.196, 8.922, 14.735], [8.577, 7.358, 13.824], [9.832, 3.284, 15.922], [2.254, 1.631, 13.847], [5.806, 2.705, 16.099], [6.381, 1.086, 14.835], [10.569, 7.407, 15.623], [9.645, 7.705, 11.18], [8.767, 0.755, 16.923], [7.805, 3.064, 16.158], [9.674, 3.705, 13.933], [2.842, 6.526, 16.219], [0.397, 0.655, 18.614]]}, "run_times": ["melt and quench of 2 cells with the learned potential PET-MAD, 64 runs (166 atoms): 3,029 to 5,940 s each on 4 vCPUs (AMD EPYC, Intel Xeon).", "r²SCAN relaxation, 128 runs (166 atoms): 300 to 3,095 s each on 16 vCPUs (AMD EPYC, Intel Xeon).", "HSE06 single point, 4 runs (166 atoms): 790 to 1,558 s each on 16 vCPUs (AMD EPYC, Intel Xeon)."]}